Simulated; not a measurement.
{"formula": "Zr4Co3Rh", "space_group": "Pm", "property": "relaxed structure and formation energy", "method": {"name": "r²SCAN", "program": "dft", "known_error": "On magnetic metals in our tests, it missed measured formation enthalpies by 0.08 eV per atom and volumes by 2% on average. Its competing phases and elements may have used any of our builds. Put on one zero, their energies agreed within 0.13 meV per atom in nine of ten, but about one magnetic run in fifty ended in another state."}, "notes": ["A learned potential took the relaxation's first steps, and DFT finished it. No distortion of lower symmetry was looked for, except any that an order of spins or orbitals brings, so the crystal may be unstable against one.", "The hull is built from a list of measured and predicted phases of these elements, in the same method. Most of those were relaxed by a learned potential and then loosely by DFT, which in a few left the potential's cell as it was.", "In our tests the cohesive energies of 22 transition metals missed by 0.4 eV per atom on average, and a compound carries its elements' errors in proportion.", "The states at the Fermi level are averaged over about 0.1 eV.", "A label such as Zr1 counts that element's sites, in the structure's order.", "The formation energy is relative to ω-Zr (lower in r²SCAN than its usual form), ferromagnetic fcc Co (lower in r²SCAN than its usual form) and fcc Rh.", "Our list of phases has no other structure of this formula, so none was compared.", "r²SCAN puts the magnetic metals Cr, Fe and Co too low in energy beside many of their compounds, so one that has been made can seem unstable, most of all where that element is among its competing phases. In our tests, the formation energies of CoSb, Co₂P, Zr₂Co, HfCo₂, FeGe, FeSi and Cr₃Si lay about 0.1 to 0.2 eV per atom above measured ones, but those of Pt's alloys with Cr or Fe (CrPt₃, FePt, FePt₃ and Fe₃Pt) lay about as far below.", "r²SCAN can give a metal moments that are too large, or that the real one lacks, and can choose the wrong order."], "structure": {"cell": {"a": 5.133, "b": 4.313, "c": 6.047, "beta": 90.83}, "sites": [["Zr", "1a", 0, 0, 0], ["Zr", "1a", 0.2354, 0, 0.5149], ["Zr", "1b", 0.507, 0.5, 0.1501], ["Zr", "1b", 0.7204, 0.5, 0.6593], ["Co", "1a", 0.5223, 0, 0.8788], ["Co", "1a", 0.7, 0, 0.3801], ["Co", "1b", 0.2045, 0.5, 0.7863], ["Rh", "1b", 0.0252, 0.5, 0.2868]], "relaxed_in": "r²SCAN", "before_relaxation": {"source": "a calculated one from the Open Quantum Materials Database", "space_group": "Pm", "cell": {"a": 5.169, "b": 4.309, "c": 6.056, "beta": 90.83}, "sites": [["Zr", "1a", 0, 0, 0], ["Zr", "1a", 0.2299, 0, 0.5157], ["Zr", "1b", 0.5054, 0.5, 0.1495], ["Zr", "1b", 0.7148, 0.5, 0.6601], ["Co", "1a", 0.5231, 0, 0.8771], ["Co", "1a", 0.6935, 0, 0.378], ["Co", "1b", 0.199, 0.5, 0.7872], ["Rh", "1b", 0.0216, 0.5, 0.2879]]}}, "values": {"formation_energy_eV_per_atom": -0.352, "energy_above_hull_meV_per_atom": 104, "cohesive_energy_eV_per_atom": 5.65, "band_gap_eV": 0.0, "states_at_fermi_level_per_eV_per_atom": 0.54, "unenhanced_sommerfeld_coefficient_mJ_per_K2_per_mol_of_atoms": 1.28, "density_g_per_cm3": 8.0, "volume_Å3_per_atom": 16.73, "magnetic_order": "ferrimagnetic", "kind_of_order_is_decided_in_this_method": true, "net_moment_μB_per_formula_unit": 0.14, "dimensions_of_bonding": 3, "is_polar": true, "nearest_neighbours_Å": {"Zr–Co": 2.53, "Zr–Rh": 2.62}, "neighbours": {"Zr1": "5 Co at 2.55 to 2.79 Å, 2 Rh at 2.77 Å and 8 Zr at 3.19 to 3.49 Å", "Zr2": "5 Co at 2.53 to 2.86 Å, 2 Rh at 2.77 Å and 8 Zr at 3.19 to 3.53 Å", "Zr3": "2 Rh at 2.62 and 2.77 Å, 5 Co (1 at 2.67, 2 at 2.71 and 2 at 2.74 Å) and 8 Zr at 3.18 to 3.49 Å", "Zr4": "6 Co (1 at 2.59, 4 at 2.74 and 1 at 2.77 Å), 1 Rh at 2.76 Å and 8 Zr at 3.18 to 3.53 Å", "Co1": "7 Zr at 2.55 to 2.79 Å and 4 Co (2 at 2.76, 1 at 3.15 and 1 at 3.16 Å)", "Co2": "7 Zr at 2.53 to 2.86 Å, 2 Rh at 2.79 Å and 2 Co at 3.15 and 3.16 Å", "Co3": "7 Zr at 2.59 to 2.77 Å, 2 Co at 2.76 Å and 2 Rh at 3.15 and 3.18 Å", "Rh": "7 Zr (1 at 2.62, 1 at 2.76 and 5 at 2.77 Å) and 4 Co (2 at 2.79, 1 at 3.15 and 1 at 3.18 Å)"}, "lowest_mixture_of_other_formulas": [{"formula": "ZrCo", "space_group": "Pm-3m", "share_of_atoms": 0.75, "formation_energy_eV_per_atom": -0.318, "structure_is_from": "the Materials Project"}, {"formula": "ZrRh", "space_group": "Pnma", "share_of_atoms": 0.25, "formation_energy_eV_per_atom": -0.871, "structure_is_from": "the Materials Project"}], "energy_above_that_mixture_meV_per_atom": 104}, "run_times": {"relaxation_and_ground_state": ["The learned potential PET-OMat, first guess at the structure, which DFT may not use (8 atoms): 12 s on 4 vCPUs (AMD EPYC).", "r²SCAN single point (8 atoms, 72 k-points, spin-polarised): 3.4 min on 4 vCPUs (AMD EPYC).", "r²SCAN relaxation, 2 runs (spin-polarised): 62 s (8 atoms, 294 k-points, 8 steps) and 3.1 min (16 atoms, 320 k-points, 7 steps) on 16 vCPUs (AMD EPYC).", "r²SCAN single point (8 atoms, 320 k-points, light settings): 24 s on 4 vCPUs (AMD EPYC).", "r²SCAN single point, 28 runs (spin-polarised): from 16 s (8 atoms, 320 k-points, light settings) to 1.8 min (16 atoms, 160 k-points, light settings) on 16 vCPUs (AMD EPYC), summing to 22 min.", "r²SCAN single point with band energies (8 atoms, 640 k-points, bands at 474 k-points, spin-polarised): 56 s on 16 vCPUs (AMD EPYC).", "Together these used 7.5 vCPU-hours."]}}